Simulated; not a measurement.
{"formula": "Hf6MoPt", "space_group": "I4/mmm", "property": "optical response and colour of a metal", "method": {"name": "r²SCAN", "program": "dft", "known_error": "In our tests on 21 metals, its reflectance near 633 nm missed the measured one by 4 percentage points in the median, but by 19 to 28 in copper, TiN and AuAl₂, and in an earlier test by 38 in VN."}, "notes": ["The spectrum is that of independent particles, without local fields or spin–orbit coupling. The free electrons' damping isn't calculated, but taken as 0.1 eV. The transitions between bands are smeared by 0.1 eV, and their lifetimes, which would smooth peaks and dips, are left out.", "A reflectance is a flat surface's at normal incidence, and the colour is that of its mirror reflection in daylight. They and ε are means over polarisations. The film is free-standing and has that mean ε, and the sunlight is AM1.5G. The sphere is far smaller than the wavelength, and a value for a range is a mean over photon energy. The dip is the lowest clear local minimum from 390 to 750 nm, and its place is only rough.", "The lowest plasmon is taken as the first energy at which ε₁ rises through zero with an ε₂ under 2, or under 5 if that zero is sharp. The strongest peak of energy loss can lie far higher. Over 8 eV ε₁ often grazes zero, so the plasmon can be many eV wide, and another zero could have counted. Its energy hasn't been tested against measurement."], "values": {"unscreened_plasma_energy_of_free_electrons_eV": 3.51, "least_unscreened_plasma_energy_over_polarisations_eV": 2.69, "polarisation_of_plasmon_and_onset": "across c", "lowest_plasmon_eV": 16.99, "interband_onset_eV": null, "reflectance_percent": {"450 nm": 54, "550 nm": 51, "633 nm": 50, "650 nm": 51}, "permittivity_at_633_nm": {"ε1": 2.1, "ε2": 18}, "dip_in_reflectance": {"wavelength_nm": 600, "reflectance_percent": 50}, "interband_ε2": {"0.5 eV": 88, "0.75 eV": 60, "1 eV": 33, "1.25 eV": 26, "1.5 eV": 21, "2 eV": 18, "3 eV": 17, "5 eV": 11}, "colour_CIELAB": {"L*": 77, "a*": 0, "b*": -3, "C*": 3}, "sunlight_absorbed_by_an_opaque_piece_percent": 41, "daylight_through_a_10_nm_film_percent": 23, "width_of_hyperbolic_range_eV": 0.0, "absorption_of_a_small_sphere_in_water_um2_per_um3": {"400 to 700 nm": 13, "700 to 1350 nm": 5.7}, "mean_interband_ε2_from_800_to_2500_nm": 42}, "structure": {"cell": {"a": 4.644, "c": 14.873}, "sites": [["Hf", "4e", 0, 0, 0.2449], ["Hf", "8g", 0, 0.5, 0.1106], ["Mo", "2a", 0, 0, 0], ["Pt", "2b", 0, 0, 0.5]], "relaxed_in": "r²SCAN", "starting_structure": "a calculated one from the Alexandria database"}, "ground_state": {"method": "r²SCAN", "program": "dft", "energy_above_hull_meV_per_atom": 83, "magnetic_order": "none"}, "notes_on_the_results": {"notes": ["The free electrons' plasma energy is 3.51 eV (3.9 across c and 2.7 along c). The plasmon is given for light polarised across c, where the crystal conducts best. That polarisation's ε₁ first rises through zero at 1.66 eV, but with an ε₂ of 20 that is too damped to count as a plasmon. The lowest zero that is sharp, or has little loss, is the plasmon at 16.99 eV.", "For light polarised across c, the ε₂ of the transitions between bands is already over 1 at 0.3 eV, the lowest energy that is looked at, so no onset is given. A clear window, in which it stays under 1 just above the plasmon, is looked for only where the plasmon lies under 5 eV.", "At 633 nm, depending on the polarisation, it reflects 48% across c and 54% along c, a contrast of 6 points.", "The absorption of a small sphere of it in water has no strong, clear peak between 0.5 and 5 eV, but rises to 48 μm² per μm³ by 5 eV. The sphere's plasmon needs ε₁ near −3.5 and a small ε₂.", "From 1.43 eV to 1.66 eV, ε₁ is negative for one polarisation and positive for another, and that is the widest of several such stretches. But to count as hyperbolic it has to be larger in size than ε₂ in both, and no such range is 0.05 eV wide. Within that stretch it comes nearest at 1.55 eV, where ε is −2.4 + 20i across c and 2.7 + 24i along c."]}, "run_times": {"this_property": ["r²SCAN single point with independent-particle optics (8 atoms, 400 k-points, 200-point k-mesh for the optics, 183 bands, k·p interpolation between the k-points): 3.2 min on 4 vCPUs (Intel Xeon)."]}}